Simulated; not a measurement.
{"formula": "HfFe4Ni15", "space_group": "P4/mmm", "property": "electric field gradients and quadrupole couplings", "method": {"name": "r²SCAN", "program": "dft", "known_error": "In our tests on 74 crystals, none a known magnet or with a U, 83 quadrupole couplings lay typically 10% from the measured ones, but small ones can be far off, and in four salts with nearly degenerate d orbitals Fe's Mössbauer splittings were mostly 1.6 to 3 times too large."}, "notes": ["Spin–orbit coupling is left out, which can move the gradients at and beside Hf. In our tests it moved some heavy elements' by next to nothing, and Bi's in Bi₂Se₃ by over half.", "The gradients are those of the magnetic state, whose order, uneven filling of the orbitals or slight distortion can give a site a gradient or an asymmetry that the structure's symmetry forbids.", "The remaining notes are on the crystal's structure and ground state.", "r²SCAN puts the magnetic metals Cr, Fe and Co too low in energy beside many of their compounds, so one that has been made can seem unstable, most of all where that element is among its competing phases.", "r²SCAN can give a metal moments that are too large, or that the real one lacks, and can choose the wrong order."], "caution": "Some of these results are doubtful; see the notes after them.", "structure": {"cell": {"a": 3.561, "c": 17.703}, "sites": [["Hf", "1a", 0, 0, 0], ["Fe", "2g", 0, 0, 0.2071], ["Fe", "2g", 0, 0, 0.4022], ["Ni", "1c", 0.5, 0.5, 0], ["Ni", "2e", 0, 0.5, 0.5], ["Ni", "2h", 0.5, 0.5, 0.206], ["Ni", "2h", 0.5, 0.5, 0.4022], ["Ni", "4i", 0, 0.5, 0.1094], ["Ni", "4i", 0, 0.5, 0.3043]], "relaxed_in": "r²SCAN", "starting_structure": "a calculated one from the Alexandria database"}, "values": {"sites": null}, "ground_state": {"method": "r²SCAN", "program": "dft", "energy_above_hull_meV_per_atom": 25, "magnetic_order": "ferromagnetic", "kind_of_order_is_decided_in_this_method": false}, "notes_on_the_results": {"notes": ["The gradients are for atoms at rest. Vzz is the tensor's principal value of largest size, in 10²¹ V/m², and η its asymmetry. C_Q is the size of eQVzz/h, for ¹⁷⁷Hf, which has spin 7/2 and Q = +3370 mb (Stone, IAEA, INDC(NDS)-0833, 2021). A site's number counts its element's sites in the structure's order. None is given as a value, since a gradient at Hf didn't settle.", "The gradient at Hf didn't settle, since its Vzz of about −0.04 changes by 0.08 on a coarser mesh of k-points.", "Vzz at other sites: Fe1 −0.32, Fe2 −0.10, Ni1 −5.06, Ni2 +0.93 (with η = 0.86, so of unsure sign), Ni3 +0.53, Ni4 +0.87, Ni5 −0.93, Ni6 +0.89 (with η = 0.97, so of unsure sign).", "At another element's site that isn't called unsure, a coarser mesh of k-points may change the gradient by up to a quarter, or by 0.04 × 10²¹ V/m² where it is small.", "The remaining notes are on the crystal's structure and ground state.", "The magnetic order is undecided, since the lowest states are too close to rank with confidence."]}, "run_times": {"this_property": ["r²SCAN single point with electric field gradients, 2 runs (20 atoms, spin-polarised): 1.8 min (392 k-points) and 3.6 min (900 k-points) on 16 vCPUs (Intel Xeon)."]}}